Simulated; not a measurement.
{"step": "Al(C2H5)3* → Al(C2H5)2* + C2H5*", "covered_by": "Al*, 24 in the cell, or 17.5 a nm²", "face": "γ-TiAl(110)", "about": "Part of a network of reactions for the thermal atomic layer deposition of TiAl on itself. The slab was cut from the crystal at rev-vdW-DF2's lattice (a = 2.808, c = 4.064 Å), and is 8.4 Å thick, with its lowest 57% of atoms held and Al outermost. Its indices are those of the usual four-atom cell, whose a is √2 times that one. In rev-vdW-DF2 it had the lowest surface energy, by only 1 to 3%, of 8 endings of 5 low-index faces that aren't polar, each in its smallest cell, at chemical potentials midway between those of the film's equilibria with its two neighbouring solids. In rev-vdW-DF2's tests of this slab with Cl, CO and an adatom, a finer k-mesh than the energies' moved an energy of adsorption by up to 0.02 eV (1.3%), a wider cell (where the site was the same) by 0.02 eV (1.4%), and more held layers by 0.09 eV (6.0%), where the percentages are of those energies' mean size. The film is taken to be this form of the crystal, though it may grow in another, or be amorphous. The clean slab has no moment in rev-vdW-DF2, but r²SCAN+rVV10 has a magnetic state that is 5 meV an atom lower, which isn't used.", "method": "Plane-wave PAW DFT in our DFT code. rev-vdW-DF2 made the structures and vibrations, from starts that learned potentials proposed, and r²SCAN+rVV10, optB88-vdW and RPBE are single points on those structures. optB88-vdW is close kin to rev-vdW-DF2, so their agreement shows little. RPBE has no dispersion, so it binds large fragments too weakly, to the slab and to each other. A star marks what is adsorbed. Energies are electronic, with no zero-point energy unless they say so. PET-MAD ran with D3 dispersion. The slab is Al48Ti36, with its lowest 48 atoms held, in a cell of 1.37 nm² by 30 Å, with a dipole correction. Its k-mesh is 2×2 shifted for structures and 3×3 for energies, which are extrapolated from a Gaussian smearing of 0.2 eV. Each energy had a search for lower electronic states. rev-vdW-DF2's also tested for a magnet, and the other methods have spin only where it found one. In a bond or a structure the slab's atoms are marked (s) and the layer's (l), and z is from the slab's highest atom under the layer alone. Atoms count as bonded within 1.22 times the sum of their covalent radii plus 0.1 Å, and hollows of different stacking aren't told apart. Wavenumbers are with the slab held still, so by the reduced mass the stretch of a bond to one of its atoms is too low, by up to about half where that atom is much the lighter. The layer is held still too, so the stretch of a heavy atom's bond to one of its light atoms can be several times too low. The layer serves as the surface. Its atoms stay near their places in the lowest arrangement found in which all touch the slab, and none of the slab's moves by over about 1.8 Å. Each energy is taken against that layer alone. Whatever the equation names is added to the whole layer. Whether such a layer would form, or last at a process's temperature, isn't tested here. Each reactant and product is at its lowest found, in a cell of its own with the whole layer.", "the_layer_alone_in_rev-vdW-DF2": {"copies_by_their_bonds": {"Al to 4 Al and 1 Ti": 12, "Al to 1 Al": 12}, "contacts_of_bonding_length_between_copies": {"Al–Al": 72}}, "search": "The learned potential PET-MAD began 18 scans and 40 guesses with the bonds half made, and refined the lowest. DFT tried 4 of its lowest paths, and a lower one may exist. Moves between sites are taken to be faster than the step.", "known_errors": ["Against 15 barriers of small molecules on Ru, Rh, Ir and NiAl, derived from measurements (three are those of functionals that match molecular beams, one of them RPBE), the mean absolute error was 0.41 eV (46% of the mean size) in rev-vdW-DF2, 0.50 (55%) in r²SCAN+rVV10, 0.35 (39%) in optB88-vdW and 0.16 (18%) in RPBE. On average rev-vdW-DF2 put the 7 from the gas 0.56 eV (77%) too low, the 5 splittings on the surface 0.29 eV (31%) too low and the 3 recombinations 0.28 eV (22%) too high. In rev-vdW-DF2, 29 differences between them of over 0.2 eV (0.87 on average) were 58% off, and 86% had the right sign. So rev-vdW-DF2 missed our pass mark (0.2 eV and 25%, with differences under 50% off and 85% right in sign). RPBE met it. Trends between faces are barely tested. No measured case had a halogen, a precursor or a large ligand, or was on Mo or a silicide.", "In all 26 whole reactions that were checked against tabulated enthalpies (of metal halides, carbonyls and RuO₄), all four methods put the way from the gaseous precursor to the film too far uphill, by a mean 1.6 to 1.9 eV a molecule (47% to 57% of the mean size). Their spread doesn't show this error, and how it's shared among the steps is unknown.", "That check is of clean faces. Among spectators only two values were checked, water's binding among O on Ru and CO's barrier to burning among O on Rh (with 0.44 of a layer, against the measured 0.5), and the mean absolute error was 0.18 eV (20% of the mean size) in rev-vdW-DF2, 0.33 (37%) in r²SCAN+rVV10, 0.18 (21%) in optB88-vdW and 0.27 (30%) in RPBE. These are too few for a pass.", "A lower arrangement may exist. A fragment that is no step's reactant has seldom had such a start.", "Of 161 random states and tops on covered faces, a search twice as long from another seed found one lower by over 0.1 eV for 29 (18%), by 1.12 eV at most, and only a higher one for 25. It found one for 1 of the 2 that had none.", "In 14 random cases with no spin in the narrower cells, VASP's r²SCAN+rVV10 gave the saddles' heights over their two ends within 0.008 eV of this program's on average (1.0% of their mean size), and 0.04 eV at worst."], "outcome": "In DFT a rough band between a minimum of the reactants and one of the products showed no saddle above both, so the top is the highest minimum on it.", "top_above_the_reactants_eV": {"covered": {"rev-vdW-DF2": 0.07, "r²SCAN+rVV10": 0.06, "optB88-vdW": 0.08, "RPBE": -0.02, "range": "0.10 eV, of values near zero (0.02 eV without RPBE)"}, "clean": {"rev-vdW-DF2": 0.02, "r²SCAN+rVV10": 0.03, "optB88-vdW": 0.03, "RPBE": 0.01}}, "top_above_the_free_molecule_eV": {"covered": {"rev-vdW-DF2": -1.02, "r²SCAN+rVV10": -1.13, "optB88-vdW": -1.09, "RPBE": 0.07, "range": "1.20 eV, 145% of their mean size (0.11 eV without RPBE)", "signs": "differ, but only by RPBE's"}, "clean": {"rev-vdW-DF2": -1.12, "r²SCAN+rVV10": -1.31, "optB88-vdW": -1.11, "RPBE": 0.13}}, "rise_of_the_top_from_the_clean_face_eV": {"rev-vdW-DF2": 0.11, "r²SCAN+rVV10": 0.18, "optB88-vdW": 0.02, "RPBE": -0.06, "range": "0.24 eV, of values near zero (0.16 eV without RPBE)", "signs": "differ, but only by RPBE's"}, "rates": {"about": "By transition-state theory, at kT/h over the highest in free energy of the top and the two sides, with no tunnelling, diffusion or count of equivalent paths. Where two fragments meet, a constant is per site, and is to be multiplied by both coverages. The adsorbate's atoms vibrate harmonically on a rigid slab, with imaginary modes and those under 50 cm⁻¹ raised to that, which understates the entropy of what is loosely bound. They leave out the layer's own vibrations and the entropy of its arrangements. The products apart have no energy here, so no rise to them is counted.", "°C": [200, 300, 400], "forward": {"rev-vdW-DF2_zero_point_change_to_the_top_eV": 0.01, "rev-vdW-DF2_prefactor_over_the_top_at_300_°C_per_s": "7.6e+12", "log10_rate_constant_per_s": {"rev-vdW-DF2": [11.9, 12.1, 12.3], "r²SCAN+rVV10": [12.0, 12.2, 12.4], "optB88-vdW": [11.8, 12.1, 12.2], "RPBE": [12.9, 12.9, 13.0], "range": [1.1, 0.8, 0.8], "range_without_RPBE": [0.2, 0.1, 0.2]}}, "from_the_gas": {"about": "Of an ideal gas that is trapped at every collision, and then either leaves or takes this step, on 15 sites a nm².", "collisions_per_site_and_s_at_10_Pa": [7600.0, 6900.0, 6300.0], "log10_chance_per_collision": {"rev-vdW-DF2": [0.0, 0.0, 0.0], "r²SCAN+rVV10": [0.0, 0.0, 0.0], "optB88-vdW": [0.0, 0.0, 0.0], "RPBE": [-6.8, -6.4, -6.1], "range": [6.8, 6.4, 6.1], "range_without_RPBE": [0.0, 0.0, 0.0]}}}, "in_rev-vdW-DF2": {"apart": {"Al(C2H5)3*": "Al to 2 Al; C to 1 Al"}, "along_the_path": {"before": {"eV_against_the_top_on_the_structures_mesh": 0.0, "parting_Al1–C16_Å": 2.4, "bonded": "Al to 2 Al; C to 1 Al"}, "top": {"eV_against_the_top_on_the_structures_mesh": 0.0, "parting_Al1–C16_Å": 2.4, "bonded": "Al to 2 Al; C to 1 Al"}, "after": {"eV_against_the_top_on_the_structures_mesh": -0.23, "parting_Al1–C16_Å": 4.35, "bonded": "Al to 2 Al; C to 1 Al"}}, "at_the_top": {"bonds_to_the_slab_Å": {"Al1–Al(l)": [2.61, 2.9], "C16–Al(l)": [2.11]}, "own_bonds_Å": {"Al1–C2": 1.99, "C2–C5": 1.54, "Al1–C9": 1.99, "C9–C12": 1.54, "Al1–C16": 2.4, "Al1–H17": 2.01, "C16–C19": 1.54}, "bader_charge_e": -0.28, "bader_charges_e": {"Al1": 1.99, "C2": -0.65, "C5": 0.03, "C9": -0.65, "C12": 0.04, "C16": -0.77, "C19": 0.02}, "work_function_eV": {"the_layer_alone": 4.44, "with_it": 4.22}, "wavenumbers_cm-1": "42 46 56 65 77 77 97 121 139 151 164 189 197 210 230 244 261 353 383 499 555 564 616 625 870 894 912 931 936 951 973 978 979 1163 1168 1171 1185 1209 1215 1357 1360 1367 1387 1394 1405 1425 1435 1440 1451 1454 1460 2819 2873 2882 2890 2906 2914 2918 2920 2922 2957 2960 2969 2986 2993 3000", "structure_Å": "Al1 0.00 0.00 5.22; C2 1.72 0.28 6.18; H3 1.92 1.37 6.10; H4 2.54 -0.19 5.61; C5 1.76 -0.15 7.65; H6 2.74 0.03 8.11; H7 1.01 0.39 8.25; H8 1.55 -1.23 7.77; C9 -1.80 0.35 6.00; H10 -2.54 -0.12 5.32; H11 -1.99 1.44 5.91; C12 -2.05 -0.11 7.44; H13 -1.88 -1.20 7.57; H14 -3.09 0.08 7.76; H15 -1.39 0.40 8.15; C16 -0.01 -2.39 5.10; H17 -0.41 -1.82 5.97; H18 -0.86 -3.10 4.97; C19 1.25 -3.14 5.57; H20 1.55 -3.92 4.85; H21 1.08 -3.63 6.54; H22 2.10 -2.46 5.68; Al(l) 0.08 0.97 2.80; Al(l) 0.05 -1.91 3.04"}}, "doubts": ["Some of these results are doubtful; see the notes after them."], "notes_on_the_results": {"doubts": ["In rev-vdW-DF2 2 of 5 starts of Al(C2H5)3* on the clean face didn't stay as they were. The lowest of those became Al(C2H5)* + 2 C2H5*, 0.29 eV below the given state, which may be short-lived.", "On PET-MAD 59 of 112 starts of Al(C2H5)3* on the clean face broke up, so it may split as it lands. Its state is only the lowest that stayed whole."]}, "run_times": ["a search for a fragment's layers with the learned potential PET-MAD (114 atoms): 3,559 s on 16 vCPUs (AMD EPYC).", "anneals by molecular dynamics, and relaxations with a learned potential, and not DFT (108 atoms): 106 s on one shared H100.", "relaxations with a learned potential, and not DFT (108 atoms): 1 s on one shared H100.", "rev-vdW-DF2 relaxation of a slab in our DFT code, 2 runs (108 atoms): 40 to 73 s each on 16 vCPUs (AMD EPYC, Intel Xeon).", "rev-vdW-DF2 single point on a slab in our DFT code, with a search for lower electronic states, 4 runs (108 to 130 atoms): 25 to 504 s each on 16 vCPUs (AMD EPYC, Intel Xeon).", "a search for a fragment's poses with the learned potential PET-MAD (130 atoms): 3,342 s on 16 vCPUs (Intel Xeon).", "a search for a step's saddles with the learned potential PET-MAD (130 atoms): 2,064 s on 16 vCPUs (Intel Xeon).", "rev-vdW-DF2 search for a saddle and its ends in our DFT code, with the learned potential PET-MAD choosing the steps (130 atoms): 2,300 s on 16 vCPUs (Intel Xeon).", "r²SCAN+rVV10 single point on a slab in our DFT code, with a search for lower electronic states, 2 runs (108 to 130 atoms): 521 to 653 s each on 16 vCPUs (Intel Xeon).", "optB88-vdW single point on a slab in our DFT code, with a search for lower electronic states, 2 runs (108 to 130 atoms): 95 to 109 s each on 16 vCPUs (Intel Xeon).", "RPBE single point on a slab in our DFT code, with a search for lower electronic states, 2 runs (108 to 130 atoms): 35 to 161 s each on 16 vCPUs (AMD EPYC, Intel Xeon).", "rev-vdW-DF2 force constants of an adsorbate by finite differences in our DFT code, 4 runs (130 atoms): 728 to 1,753 s each on 16 vCPUs (Intel Xeon)."]}